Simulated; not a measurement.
{"formula": "Ti3Ni3PdAs4", "space_group": "Pm", "property": "electric field gradients and quadrupole couplings", "method": {"name": "r²SCAN", "program": "our DFT code", "known_error": "In our tests on 74 crystals, 83 quadrupole couplings of various elements lay typically 10% from the measured ones, and within 25% four times in five, though small ones can be far off."}, "notes": ["The gradients are for atoms at rest. Vzz is the tensor's principal value of largest size. A coupling is the size of eQVzz/h, for the isotope's tabulated quadrupole moment Q (Stone, IAEA, INDC(NDS)-0833, 2021). A site's number counts its element's sites in the structure's order."], "caution": "Some of these results are doubtful; see the notes after them.", "values": {"sites": {"Ti1": {"Vzz_1e21_V_per_m2": -2.8, "asymmetry": 0.25, "isotope": "49Ti", "quadrupole_coupling_size_MHz": 16.7, "highest_NQR_line_MHz": 3.56}, "Ti2": {"Vzz_1e21_V_per_m2": -1.77, "asymmetry": 0.08, "isotope": "49Ti", "quadrupole_coupling_size_MHz": 10.6, "highest_NQR_line_MHz": 2.26}, "Ti3": {"Vzz_1e21_V_per_m2": -2.67, "asymmetry": 0.97, "isotope": "49Ti", "quadrupole_coupling_size_MHz": 15.9, "highest_NQR_line_MHz": 3.07}, "Ni1": {"Vzz_1e21_V_per_m2": 1.66, "asymmetry": 0.82, "isotope": "61Ni", "quadrupole_coupling_size_MHz": 6.51, "highest_NQR_line_MHz": 3.6}, "Ni2": {"Vzz_1e21_V_per_m2": -0.66, "asymmetry": 0.28, "isotope": "61Ni", "quadrupole_coupling_size_MHz": 2.58, "highest_NQR_line_MHz": 1.31}, "Ni3": {"Vzz_1e21_V_per_m2": 3.29, "asymmetry": 0.01, "isotope": "61Ni", "quadrupole_coupling_size_MHz": 12.9, "highest_NQR_line_MHz": 6.45}, "Pd": {"Vzz_1e21_V_per_m2": null}, "As1": {"Vzz_1e21_V_per_m2": 2.58, "asymmetry": 0.37, "Vzz_axis": "at 90° to its shortest bond (to Ni)", "isotope": "75As", "quadrupole_coupling_size_MHz": 19.4, "highest_NQR_line_MHz": 9.91}, "As2": {"Vzz_1e21_V_per_m2": -12.8, "asymmetry": 0.54, "Vzz_axis": "towards a neighbouring Ti", "isotope": "75As", "quadrupole_coupling_size_MHz": 96.1, "highest_NQR_line_MHz": 50.3}, "As3": {"Vzz_1e21_V_per_m2": 10.2, "asymmetry": 0.29, "Vzz_axis": "towards a neighbouring Pd", "isotope": "75As", "quadrupole_coupling_size_MHz": 76.5, "highest_NQR_line_MHz": 38.7}, "As4": {"Vzz_1e21_V_per_m2": 3.59, "asymmetry": 0.07, "Vzz_axis": "at 32° to its shortest bond (to Ni)", "isotope": "75As", "quadrupole_coupling_size_MHz": 27.0, "highest_NQR_line_MHz": 13.5}}}, "structure": {"cell": {"a": 6.24, "b": 3.721, "c": 7.105, "beta": 90.56}, "sites": [["Ti", "1a", 0, 0, 0], ["Ti", "1a", 0.4947, 0, 0.8619], ["Ti", "1b", 0.5643, 0.5, 0.4846], ["Ni", "1a", 0.4159, 0, 0.2295], ["Ni", "1a", 0.8832, 0, 0.6182], ["Ni", "1b", 0.6634, 0.5, 0.1176], ["Pd", "1b", 0.1762, 0.5, 0.735], ["As", "1a", 0.2763, 0, 0.53], ["As", "1a", 0.798, 0, 0.3002], ["As", "1b", 0.2774, 0.5, 0.079], ["As", "1b", 0.7768, 0.5, 0.8029]], "relaxed_in": "r²SCAN", "starting_structure": "a calculated one from the Open Quantum Materials Database"}, "ground_state": {"method": "r²SCAN", "program": "our DFT code", "energy_above_hull_meV_per_atom": 12, "magnetic_order": "none"}, "notes_on_the_results": {"notes": ["In 10²¹ V/m², Vzz comes out as +1.72 (asymmetry 0.00) at Pd. That isn't given as a value, since it's what is left of large parts that cancel, on which our codes have disagreed.", "By Löwdin's projections, As2's p orbital along the axis of Vzz holds 1.37 electrons, and the two across it 1.26 each on average; As3's p orbital along the axis of Vzz holds 1.24 electrons, and the two across it 1.34 each on average; As4's p orbital along the axis of Vzz holds 1.32 electrons, and the two across it 1.34 each on average. These counts move charge from anions to cations, so they compare only between sites with like neighbours, and to about 0.03 electron. In our tests an imbalance of under 0.2 electron followed the gradient poorly.", "The gradient at Ni1, Ni2 and Ni3 is less sure than the known error says. In our repeats of gradients over 0.3 × 10²¹ V/m² that passed our other checks, our DFT code's and VASP's sizes differed by over a quarter at 17 of 48 sites of Ni and 12 of 44 of Ir, against 4% of all others.", "At Ti1, Ti2, Ti3, Ni1, Ni2 and Ni3, a coarser mesh of k-points may change the gradient by up to a quarter, or by 0.04 × 10²¹ V/m² where it is small.", "Where the asymmetry is near 1, Vzz's sign and axis say little."]}, "run_times": {"this_property": ["Our DFT code, r²SCAN single point with electric field gradients, 2 runs (11 atoms): 45 s (540 k-points) and 85 s (1,080 k-points) on 16 vCPUs (Intel Xeon).", "Our DFT code, r²SCAN single point (11 atoms, 540 k-points): 73 s on 16 vCPUs (Intel Xeon).", "Together these used 54 vCPU-minutes."]}}